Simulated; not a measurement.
{"property": "adsorption energy", "adsorbate": "SiMe3(NMe2)", "adsorbate_name": "(dimethylamino)trimethylsilane", "adsorbate_formula": "C5H15NSi", "surface": "Pt(111), with a quarter layer of O in fcc hollows (2×2)", "series": ["Adsorption of SiMe3(NMe2) on metals with adsorbed O, changing the metal, with its usual cover of O"], "definition": "The energy of the slab with one adsorbate, less those of the relaxed clean slab and the free adsorbate, so that a negative one means binding. It has no zero-point, thermal or spin–orbit term.", "method": "Plane-wave PAW DFT, with a dipole correction and Gaussian smearing of 0.2 eV, extrapolated to none. r²SCAN+rVV10 relaxed the slabs at a cutoff of 570 eV with a shifted 2×2 mesh, and their energies are single points with a Γ-centred 3×3 mesh. rev-vdW-DF2 and vdW-DF2 each relaxed the lowest structure and its references again, with no search of its own (so a looser form may be lower in it) and with the slab scaled to its own lattice, at 510 eV (570 for vdW-DF2). The free adsorbate is in a box, at Γ with 0.01 eV of smearing, relaxed from a conformer that the learned potential OrbMol chose. The DFT code's cutoffs are the middle of a smooth edge, and its single points have its search for lower electronic states. The slab's runs have no spin.", "slab": "The slab was cut from the bulk crystal, with 4 atomic layers. The lowest 2 are held at the bulk's places. Its cell has 64 Pt and 4 O, and one adsorbate on one side, which is 0.94 per nm².", "search": "The learned potential PET-MAD with D3 and another learned potential proposed poses from 240 starts and 48 further moves. DFT took a few steps in 10 trials, and went on to relax 3. The search was for the whole molecule, and didn't look for its reactions, whose products may lie much lower. Starts were put in contact, so a barrier may lie between the gas and a structure here.", "known_errors": "This sort of face wasn't checked against measurements. On others r²SCAN+rVV10 mostly bound small adsorbates too strongly, with mean errors of 23% for atoms, radicals and CO on bare metals, 31% for other molecules there and 41% on bare conducting compounds. Against the RPA on its own structures, on Cu, Ru, Mo and TiN, r²SCAN+rVV10 bound molecules more strongly by 0.42 eV on average (44%, in 38 cases), and atoms and radicals by 0.45 eV (12%, in 17). rev-vdW-DF2 did so by 21% and 13%. In 70 random cases, two searches that were at least as thorough as this one differed by over 0.05 eV in five (by up to 1.2 eV, or about 50%), and in a sixth only one of them found a minimum with the molecule whole. So a lower structure is missed in a few per cent or more. In 25 cases, 1.3 to 2 times the area moved the energy by 0.02 eV on average (1%), and 0.19 at most. On ten metallic faces two more held layers moved CO's and O's energies by 0.06 eV on average (2%), and by 0.13 at most.", "adsorption_energy_eV": {"r²SCAN+rVV10": -1.25, "rev-vdW-DF2": -1.07, "vdW-DF2": -0.85}, "agreement": "The 3 functionals agree on the sign. They span 0.40 eV, or 32% of r²SCAN+rVV10's value.", "log10_of_the_desorption_rate_per_s": {"about": "Only an estimate, which takes the binding energy for the barrier. Its prefactor of 1e16 per second is assumed, and could be off by two or three powers of ten. Each 0.1 eV of error in the energy is about another, and r²SCAN+rVV10 mostly binds too strongly, so the true rate is probably higher, and may lie outside the range. A reaction may come first.", "150 °C": {"r²SCAN+rVV10": 1, "range_over_the_functionals": [1, 6]}, "300 °C": {"r²SCAN+rVV10": 5, "range_over_the_functionals": [5, 9]}}, "in_r²SCAN+rVV10": {"geometry": {"about": "A bond here is a distance within 0.4 Å of the sum of two covalent radii, or 0.3 Å with H.", "binding": "1 of its H is bonded to 1 Pt of the surface.", "bonds_to_the_surface": {"adsorbate H (which had bonds to 1 C) to surface Pt": {"ang": [1.79], "bond_index_ICOBI": [0.17]}}, "height_of_its_lowest_C_over_the_outermost_O_ang": 1.76, "its_most_changed_bonds_free_and_adsorbed_ang": {"C–H": [[1.102, 1.225], [1.09, 1.087], [1.096, 1.093], [1.092, 1.095]], "C–N": [[1.449, 1.382], [1.449, 1.452]], "Si–N": [[1.735, 1.777]]}, "largest_move_in_the_slab_but_for_H_ang": {"Pt": 0.05}, "shortest_distance_to_its_periodic_images_ang": 5.3}, "parts_of_the_energy_eV": {"straining_the_slab": 0.03, "straining_the_adsorbate": 0.38, "between_its_periodic_images_without_the_slab": -0.01, "joining_the_two_in_those_shapes": -1.65}, "rVV10's_term_within_the_whole_eV": -0.64, "bader_charges_e": {"net_on_the_adsorbate's_atoms": 0.38, "at_its_closest_bonds_before_and_after": {"adsorbate H (which had bonds to 1 C)": [-0.03, -0.01], "surface Pt": [-0.06, -0.06]}}, "dipole_of_the_free_adsorbate_debye": 0.21, "work_function_clean_and_covered_eV": [5.89, 4.51], "d_band_centre_of_the_clean_site_from_the_fermi_level_eV": {"Pt": -2.42}, "other_relaxed_structures": [{"binding": "Its N is bonded to 1 Pt of the surface.", "closest_bonds": ["adsorbate N (which had bonds to 2 C and 1 Si) to surface Pt, 2.40 Å"], "energy_from_the_same_zero_eV": -1.06}], "structure": {"about": "In Å, from the slab's nearest atom, with z along the outward normal.", "cell_ang": [[11.102, 0.0, 0.0], [-5.551, 9.615, 0.0], [0.0, 0.0, 29.0]], "adsorbate": ["Si -1.72 -1.90 4.28", "C -3.18 -0.83 3.83", "H -3.27 -0.71 2.75", "H -4.09 -1.32 4.17", "H -3.14 0.16 4.28", "C -1.93 -3.62 3.59", "H -2.68 -4.16 4.19", "H -1.01 -4.21 3.60", "H -2.29 -3.60 2.56", "C -1.50 -2.01 6.13", "H -0.63 -2.61 6.40", "H -2.37 -2.48 6.59", "H -1.38 -1.02 6.57", "C 1.04 -1.76 3.82", "N -0.25 -1.12 3.67", "C -0.22 0.09 2.99", "H 0.93 -2.74 4.29", "H 1.72 -1.15 4.42", "H 1.50 -1.92 2.83", "H -1.15 0.66 3.04", "H -0.10 -0.11 1.79", "H 0.67 0.69 3.18"], "nearest_atoms_of_the_slab": ["Pt 0.00 0.00 0.00", "O -0.01 -3.20 1.21", "O -2.77 1.61 1.22", "Pt 1.44 -2.38 0.07", "Pt -2.79 -0.05 0.06", "Pt -2.78 -4.80 -0.05", "Pt -1.45 -2.38 0.04", "O 2.77 1.61 1.23", "Pt -4.12 -2.37 0.08", "Pt -1.35 2.45 0.08", "Pt 2.78 -0.05 0.08", "Pt 1.34 2.44 0.07", "O -5.55 -3.20 1.24", "Pt -0.01 -4.87 0.08", "Pt -5.55 0.00 -0.05", "Pt 4.12 -2.37 0.07"]}}, "as_the_other_functionals_relaxed_it": {"rev-vdW-DF2": {"lattice_longer_by_percent": 0.7, "bond_from_its_H_to_Pt_ang": 1.83}, "vdW-DF2": {"lattice_longer_by_percent": 4.9, "binding": "Its H is near enough to the surface's Pt for a long or partial bond.", "distance_from_its_H_to_Pt_ang": 2.06}}, "orbital_levels_from_the_vacuum_eV": {"about": "An empty level within 1.2 eV of the vacuum is left out.", "r²SCAN+rVV10": {"free_adsorbate": {"highest_filled": -4.97}}}, "runs_below": "They are those on the slab with its adsorbate, and any that ran out of memory. The references' had like inputs, and are left out with their warnings. The first steps were stopped after six on purpose, which the DFT code can call a failure.", "run_times": ["relaxations with a learned potential, and not DFT (90 atoms): 27 s on one shared H100.", "search for poses with the learned potential PET-MAD-S 1.6.0 and D3 (90 atoms): 1,382 s on 16 vCPUs (AMD EPYC).", "r²SCAN+rVV10 first steps from several poses in the DFT code, 3 runs (90 atoms): 775 to 1,844 s each on 8 vCPUs (AMD EPYC, Intel Xeon).", "r²SCAN+rVV10 relaxation, 3 runs (90 atoms): 88 to 612 s each on 8 vCPUs (AMD EPYC, Intel Xeon).", "run in the DFT code that needed more memory: 1,120 s on 8 vCPUs (Intel Xeon).", "r²SCAN+rVV10 single point (90 atoms): 485 s on 16 vCPUs (AMD EPYC).", "r²SCAN+rVV10 single point (90 atoms): 635 s on 8 vCPUs (Intel Xeon).", "rev-vdW-DF2 relaxation (90 atoms): 398 s on 8 vCPUs (AMD EPYC).", "rev-vdW-DF2 single point (90 atoms): 98 s on 8 vCPUs (AMD EPYC).", "vdW-DF2 relaxation (90 atoms): 753 s on 8 vCPUs (Intel Xeon).", "vdW-DF2 single point (90 atoms): 114 s on 16 vCPUs (Intel Xeon)."]}